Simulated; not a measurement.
{"formula": "SrAl4O7", "space_group": "Pmn2_1", "property": "electronic permittivity and Born charges", "method": {"name": "HSE06 perturbation theory, with the ions held, on the structure from r²SCAN", "program": "dft", "known_error": "In our tests of HSE06 on 19 crystals without moments, the electronic permittivity was typically 2% from the measured one, and at worst 35% too low."}, "notes": ["The indices and the reflectance, at normal incidence, hold well below the gap and above the vibrations, and the polarisability is by Clausius and Mossotti's relation. A single permittivity is a mean over directions, and the single index and the reflectance follow from the mean electronic permittivity. The principal indices are listed lowest first, and the birefringence is their spread.", "Tensors have x along a and y in the plane of a and b, and a Born tensor is that of the atom at its site's listed position, with a row for each direction of the field. An element's sites are numbered in the structure's order.", "The structure's stability wasn't tested in HSE06.", "The remaining notes are on the crystal's structure and ground state.", "The gap in r²SCAN is typically 20 to 30% too narrow, by our tests."], "values": {"electronic_permittivity": 2.6, "refractive_index": 1.61, "principal_refractive_indices": [1.607, 1.615, 1.616], "birefringence": 0.009, "reflectance_below_the_gap": 0.055, "electronic_polarisability_Å3_per_formula_unit": 13.3, "electronic_permittivity_tensor": [[2.58, 0, 0], [0, 2.61, 0], [0, 0, 2.61]], "born_charges_e": [{"site": "Sr", "mean": 2.52, "tensor": [[2.52, 0, 0], [0, 2.58, 0.03], [0, 0.04, 2.48]]}, {"site": "Al1", "mean": 2.53, "tensor": [[2.54, -0.06, 0.12], [-0.03, 2.55, 0.07], [0.04, 0.04, 2.5]]}, {"site": "Al2", "mean": 2.51, "tensor": [[2.44, 0.03, 0.08], [-0.04, 2.45, -0.01], [-0.01, 0.01, 2.64]]}, {"site": "O1", "mean": -1.83, "tensor": [[-2.24, 0, 0], [0, -1.65, 0.33], [0, 0.32, -1.59]]}, {"site": "O2", "mean": -1.77, "tensor": [[-1.77, -0.01, -0.2], [-0.06, -1.49, -0.19], [-0.2, -0.21, -2.07]]}, {"site": "O3", "mean": -1.8, "tensor": [[-1.8, 0.23, -0.16], [0.29, -2.14, -0.16], [-0.13, -0.12, -1.46]]}, {"site": "O4", "mean": -1.82, "tensor": [[-1.55, -0.33, 0.24], [-0.31, -1.84, -0.1], [0.24, -0.1, -2.06]]}]}, "measured": ["Measured on SrAl4O7 (C2/c): refractive index 1.623 (at 589 nm, middle principal value).", "Measured on SrAl4O7 (C2/c): refractive index 1.614 (at 589 nm, least principal value).", "Measured on SrAl4O7 (C2/c): refractive index 1.64 (at 589 nm, greatest principal value)."], "structure": {"cell": {"a": 12.759, "b": 5.13, "c": 4.879}, "sites": [["Sr", "2a", 0, 0.1382, 0], ["Al", "4b", 0.1186, 0.6739, 0.4429], ["Al", "4b", 0.249, 0.1751, 0.4315], ["O", "2a", 0, 0.794, 0.327], ["O", "4b", 0.1312, 0.7431, 0.7907], ["O", "4b", 0.1349, 0.3459, 0.3608], ["O", "4b", 0.2235, 0.8589, 0.2882]], "relaxed_in": "r²SCAN", "starting_structure": "a calculated one from the Alexandria database"}, "ground_state": {"method": "r²SCAN", "program": "dft", "energy_above_hull_meV_per_atom": 81, "magnetic_order": "none"}, "notes_on_the_results": {"notes": ["The remaining notes are on the crystal's structure and ground state.", "Another structure of this formula, a measured one (COD 9007445) in space group C2/c, lies 68 meV per atom below the crystal."]}, "run_times": {"this_property": ["HSE06 single point (24 atoms, 8 k-points): 12 s on 16 vCPUs (AMD EPYC).", "HSE06 DFPT permittivity and Born charges with their ground state (24 atoms, 8 k-points, further k-points of its own for the field's response): 67 s on 16 vCPUs (AMD EPYC).", "Together these used 21 vCPU-minutes."]}}